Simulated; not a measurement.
{"formula": "Sc4IrAl", "space_group": "F-43m", "property": "magnetic ground state among collinear orders", "method": {"name": "r²SCAN", "program": "dft", "known_error": "On metals with no moment on V to Ni or in an f shell in our tests, it told rightly whether a magnet has a net moment or is an antiferromagnet in 4 of 7, gave moments to 7 of 18 that have no magnetic order, and made weak magnets' moments several times too large. Its competing phases and elements may have used any of our builds. Put on one zero, their energies agreed within 0.13 meV per atom in nine of ten, but about one magnetic run in fifty ended in another state."}, "notes": ["The moments are spins alone, and a site's is that within a sphere whose radius is about 0.4 of its atom's shortest bond.", "A label such as Sc1 counts that element's sites, in the structure's order.", "The values with spin–orbit coupling rest on a further run, with no atom moved and the spins started along c. All the others leave it out.", "The polarisation is averaged over about 0.1 eV."], "caution": "Some of these results are doubtful; see the notes after them.", "values": {"magnetic_order": "ferromagnetic", "kind_of_order_is_decided_in_this_method": false, "net_moment_μB_per_formula_unit": 0.35, "magnetisation_T": 0.032, "site_moments_μB": {"Sc1": 0.06, "Sc2": 0.07}, "spin_polarisation_at_fermi_level_percent": 36, "with_spin_orbit": {"net_spin_moment_μB_per_formula_unit": 0.0}, "without_it_on_the_same_k_points": {"net_spin_moment_μB_per_formula_unit": 0.35}, "list_of_orders": [{"order": "parallel spins", "energy_meV_per_magnetic_atom": 0}, {"order": "no moments", "energy_meV_per_magnetic_atom": 2.5}]}, "structure": {"cell": {"a": 12.629}, "sites": [["Sc", "16e", 0.1035, 0.1035, 0.1035], ["Sc", "24f", 0.3098, 0, 0], ["Sc", "24g", 0.5538, 0.25, 0.25], ["Ir", "16e", 0.8911, 0.8911, 0.8911], ["Al", "16e", 0.3302, 0.3302, 0.3302]], "relaxed_in": "r²SCAN", "starting_structure": "a calculated one from the Alexandria database"}, "ground_state": {"method": "r²SCAN", "program": "dft", "energy_above_hull_meV_per_atom": 18}, "notes_on_the_results": {"notes": ["By their coarse meshes of k-points, the list's energies can be several meV off.", "The magnetic order is undecided, since the lowest states are too close to rank with confidence. One of them has no moments, and the values are for another. DFT often gives a metal weak moments that the real one lacks, so this one's may not be real.", "This is the lowest state found from eight collinear starts. The list's distances and energies, per magnetic atom, are from rougher runs with fewer k-points, on the structure relaxed from parallel spins. With the full k-points, and relaxed only where that promised a gain, the best other state lies 2.3 meV per magnetic atom higher. The atoms that count as magnetic here are 5/8 of the Sc.", "Its states at the Fermi level have no value with spin–orbit coupling, since the ground state and the further runs with it and without it don't all have the same net moment, which may or may not be the coupling's doing.", "The moments vanish in a run with spin–orbit coupling, so the magnetic order that is given may exist only without it."]}}